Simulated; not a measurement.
{"property": "core-level binding energies and their shifts (XPS)", "surface": "α-cristobalite SiO₂(101) with 2.4 OSiMe₃ and 2.4 OH per nm²", "species": "CF3COOH (trifluoroacetic acid), adsorbed whole. No atom of it is within bonding distance of the surface. It donates 1 hydrogen bond and accepts 1 hydrogen bond.", "structure_from": "r²SCAN+rVV10 in our DFT code relaxed it, after a search with a learned potential. It's the lowest structure found in which the adsorbate stays whole, but the search also met a lower product of a reaction. In that functional it lies at -0.88 eV from the clean slab and the free adsorbate.", "series": ["Core levels after adsorption of the carboxylic acids, RCOOH, on α-cristobalite SiO₂(101) with 2.4 OSiMe₃ and 2.4 OH per nm², changing the group R", "Core levels after adsorption of CF3COOH on the metals, nitrides and oxides that meet in selective deposition, changing the surface"], "slab": "The slab was cut from the bulk crystal, with two sheets of tetrahedra. Its lowest layers are held at the bulk's places, and their cut bonds are capped with H. Its top was annealed with the learned potential PET-MAD-S 1.6, and r²SCAN+rVV10 then chose among several forms. SiMe₃ took the place of H in half of the silanols. Here its cell has 66 O, 36 Si, 49 H, 14 C and 3 F in all, on 1.63 nm², which makes 0.61 of the added species per nm². The groups are crowded, and this is one of several ways to place them.", "definition": "A binding energy is the energy that takes one electron out of that atom's core shell, with the other electrons relaxed and the nuclei held, as in the main line of an X-ray photoelectron spectrum (XPS). It counts from the clean face's vacuum level, with the substrate's own lines held where they are on the clean face, as spectra are aligned in practice. A measured spectrum counts from the sample's Fermi level, and so lies several eV lower, so it's the distances between the lines here, the substrate's included, that compare with one. A shift is this line less the other, so that a positive one is a higher binding energy. Its initial-state part is the change in the depth of the shell's Kohn–Sham level without a hole, and its final-state part is the rest, which is negative where the hole is better screened. Satellites, multiplets and vibrations are left out.", "method": "Plane-wave PAW DFT in VASP 6.6.1, in r²SCAN, HSE06 and PBEsol, all on that one structure, with a cutoff of 450 eV, real-space projectors, Gaussian smearing of 0.05 eV, the Γ point, and the Coulomb kernel cut off across the vacuum. The PAW files are O, Si_GW, H, C and F. Each energy is the difference of two self-consistent total energies, with and without the hole (ΔSCF). The hole is spherical and has no spin, and the rest of the core is frozen. The runs have no spin. The electron leaves the slab. Our own classical correction turns the thin slab, with a hole in every cell, into a thick solid with one hole. It treats the hole as a charge in a layered dielectric (after Komsa and Pasquarello, Phys. Rev. Lett. 110, 095505, 2013), whose permittivity is the slab's own answer to a field in r²SCAN. With a hole the bands' fillings are held, with few or no empty bands, so VASP's warnings of too few bands and of their order are expected. The energy is minimised until a step gains under 3 meV, or for at most 16 steps (twice, if those still gain over 30), in PBEsol from the ground state's orbitals, and then in each other functional from the last one's. That aims at the state which grows out of the ground state, though where the hole pulls an empty level down, electrons can drift into it. Charges are Bader's, from critic2, and count the hole's own. They're only a rough guide to a shift, since a hole makes its atom's basin swell, and the border between two atoms of one element moves easily. So a species' gain of Bader electrons overstates what the hole draws from the slab, most of all where its atom is bonded to the surface. A bond here is a distance within about 0.4 Å of the sum of two covalent radii.", "scale": "The calculation gives only differences, so each functional is made to match one measured line of each element, which no shift depends on: F 1s at 694.31 eV in HF gas (as given by Beach, 1985); O 1s at 539.9 eV in H2O gas (as given by Ozaki et al., 2016); C 1s at 290.84 eV in CH4 gas (as given by Wang and Chong, 2025); Si 2p3/2 at 107.1 eV in SiH4 gas (our estimate from the 107.3 eV that Ozaki et al., 2016 give for Si 2p, which we take for the doublet's centre).", "known_errors": "Our lab check was on OH, water and small molecules on oxides, half of them on TiO₂. r²SCAN missed 14 measured shifts between two lines of one element in one sample by 0.30 eV on average, or 11% of their mean size (HSE06 by 0.31 eV and PBEsol by 0.29 eV), and by 1.1 at most, and had the right sign in 14 of the 14 of 0.2 eV or more. It missed 4 distances between lines of unlike elements by 0.34 eV on average, or 0.16% (HSE06 by 0.26 eV and PBEsol by 0.53 eV), and by 0.5 at most. That met our own marks. It had no case like this one, with such a species on this sort of substrate, so these values' errors may be larger. On the molecules by which we chose the PAW files, r²SCAN's shifts differed on average from those of all-electron PySCF, whose whole core relaxes, by 0.03 eV for F (3%; 8 molecules; 0.01 eV in the final-state part alone), 0.03 eV for O (2%; 8 molecules; 0.05 eV in the final-state part alone), 0.05 eV for C (1%; 10 molecules; 0.03 eV in the final-state part alone) and 0.18 eV for Si (7%; 6 molecules; 0.11 eV in the final-state part alone). In tests on a few insulators and semiconductors, a line moved by 0.03 eV on average and 0.16 at most with the holes twice as far apart, at the same coverage (21 holes, in PBEsol); by 0.03 eV on average and 0.10 at most with a thicker slab (9 holes, in PBEsol); by 0.01 eV on average and 0.08 at most with a finer k-mesh (15 holes, in PBEsol); by 0.03 eV on average and 0.13 at most with a cutoff of 600 eV and exact projectors (9 holes, in r²SCAN). Between our thin slabs of one compound, the distance of the substrate's own lines from each other varies by up to about 0.4 eV (0.7 in SrTiO₃). No shift of a surface species from a free molecule was checked against measurements, and such a one also has the error of the face's vacuum level. The lines are for this coverage, and include the field of the species in the other cells. In three PBEsol tests outside metals, a quarter of the coverage moved a line by 0.14 to 0.37 eV, or 14 to 27% of the species' change to the vacuum level. A line also depends on its structure: bonds 0.02 Å shorter moved one molecule's Hf 4f by 0.22 eV.", "substrate": {"about": "Its own lines are of a hole on one atom near the clean slab's middle, which is only 7 Å under its outermost atoms, moved by their initial-state shifts to the mean of that element's atoms there.", "binding_energy_eV": {"Si 2p3/2": {"r²SCAN": 107.84, "HSE06": 107.87, "PBEsol": 107.58}, "O 1s": {"r²SCAN": 537.27, "HSE06": 537.23, "PBEsol": 537.22}}, "electronic_permittivity_in_the_slab's_middle_in_r²SCAN": 2.2, "change_of_the_vacuum_level_from_the_clean_face's_in_r²SCAN_eV": 0.23}, "lines": [{"line": "F 1s", "atom": "F1", "which_is": "F in CF3COOH (which has no bond to the surface), bonded to C", "atoms_like_it_with_itself": 3, "bond_lengths_ang": {"C": [1.34]}, "height_over_the_clean_face's_outermost_heavy_atom_ang": 1.3, "binding_energy_eV": {"r²SCAN": 693.45, "HSE06": 693.5, "PBEsol": 693.38}, "shifts": [{"from": "free CF3COOH's F bonded to C", "eV": {"r²SCAN": -1.12, "HSE06": -1.12, "PBEsol": -1.16}, "initial-state_part_in_r²SCAN_eV": -0.28, "final-state_part_in_r²SCAN_eV": -0.84}], "in_r²SCAN": {"bader_charge_without_and_with_the_hole_e": [-0.66, 0.07], "species'_gain_of_bader_electrons_with_the_hole": 0.06, "correction_for_the_hole's_images_already_included_eV": 2.38}}, {"line": "O 1s", "atom": "O2", "which_is": "O in CF3COOH (which has no bond to the surface), bonded to C", "atoms_like_it_with_itself": 1, "bond_lengths_ang": {"C": [1.21]}, "hydrogen_bonds": ["accepted from O, 1.80 Å from the H"], "height_over_the_clean_face's_outermost_heavy_atom_ang": -1.7, "binding_energy_eV": {"r²SCAN": 537.97, "HSE06": 537.97, "PBEsol": 537.94}, "shifts": [{"from": "the substrate's own line", "eV": {"r²SCAN": 0.7, "HSE06": 0.74, "PBEsol": 0.72}, "initial-state_part_in_r²SCAN_eV": 0.62, "final-state_part_in_r²SCAN_eV": 0.08}, {"from": "free CF3COOH's O bonded to C", "eV": {"r²SCAN": -1.49, "HSE06": -1.53, "PBEsol": -1.54}, "initial-state_part_in_r²SCAN_eV": -0.33, "final-state_part_in_r²SCAN_eV": -1.16}], "in_r²SCAN": {"bader_charge_without_and_with_the_hole_e": [-1.19, -0.67], "species'_gain_of_bader_electrons_with_the_hole": 0.09, "correction_for_the_hole's_images_already_included_eV": 2.2}}, {"line": "C 1s", "atom": "C3", "which_is": "C in CF3COOH (which has no bond to the surface), bonded to 2 O and C", "atoms_like_it_with_itself": 1, "bond_lengths_ang": {"O": [1.21, 1.31], "C": [1.55]}, "height_over_the_clean_face's_outermost_heavy_atom_ang": -0.8, "doubt": "Its energy was slow to settle, probably as electrons drifted into a level that the hole pulls down. So every functional's value may include some or all of that transfer, and a measured line may be split, or lie higher. ", "binding_energy_eV": {"r²SCAN": 294.89, "HSE06": 295.22, "PBEsol": 294.74}, "shifts": [{"from": "free CF3COOH's C bonded to 2 O and C", "eV": {"r²SCAN": -1.51, "HSE06": -1.43, "PBEsol": -1.5}, "initial-state_part_in_r²SCAN_eV": -0.25, "final-state_part_in_r²SCAN_eV": -1.26}], "in_r²SCAN": {"bader_charge_without_and_with_the_hole_e": [1.76, 0.56], "species'_gain_of_bader_electrons_with_the_hole": 0.26, "correction_for_the_hole's_images_already_included_eV": 2.21}}, {"line": "O 1s", "atom": "O4", "which_is": "O in CF3COOH (which has no bond to the surface), bonded to H and C", "atoms_like_it_with_itself": 1, "bond_lengths_ang": {"H": [1.0], "C": [1.31]}, "hydrogen_bonds": ["donated to O, 1.63 Å from the H"], "height_over_the_clean_face's_outermost_heavy_atom_ang": -0.9, "binding_energy_eV": {"r²SCAN": 539.28, "HSE06": 539.28, "PBEsol": 539.19}, "shifts": [{"from": "the substrate's own line", "eV": {"r²SCAN": 2.01, "HSE06": 2.05, "PBEsol": 1.97}, "initial-state_part_in_r²SCAN_eV": 1.73, "final-state_part_in_r²SCAN_eV": 0.28}, {"from": "free CF3COOH's O bonded to H and C", "eV": {"r²SCAN": -2.09, "HSE06": -2.1, "PBEsol": -2.13}, "initial-state_part_in_r²SCAN_eV": -0.78, "final-state_part_in_r²SCAN_eV": -1.31}], "in_r²SCAN": {"bader_charge_without_and_with_the_hole_e": [-1.25, -0.76], "species'_gain_of_bader_electrons_with_the_hole": 0.11, "correction_for_the_hole's_images_already_included_eV": 2.2}}, {"line": "C 1s", "atom": "C5", "which_is": "C in CF3COOH (which has no bond to the surface), bonded to 3 F and C", "atoms_like_it_with_itself": 1, "bond_lengths_ang": {"F": [1.33, 1.34, 1.34], "C": [1.55]}, "height_over_the_clean_face's_outermost_heavy_atom_ang": 0.7, "binding_energy_eV": {"r²SCAN": 297.9, "HSE06": 298.17, "PBEsol": 297.65}, "shifts": [{"from": "free CF3COOH's C bonded to 3 F and C", "eV": {"r²SCAN": -1.23, "HSE06": -1.21, "PBEsol": -1.27}, "initial-state_part_in_r²SCAN_eV": -0.34, "final-state_part_in_r²SCAN_eV": -0.89}], "in_r²SCAN": {"bader_charge_without_and_with_the_hole_e": [1.9, 0.95], "species'_gain_of_bader_electrons_with_the_hole": 0.07, "correction_for_the_hole's_images_already_included_eV": 2.32}}], "agreement_of_the_functionals": {"shifts_whose_sign_they_agree_on": 7, "shifts_whose_sign_they_disagree_on": 0, "their_mean_span": "0.06 eV, or 4% of the shifts' mean size"}, "clean_face's_top_atoms'_binding_energies_in_r²SCAN_eV": ["C bonded to 3 H and Si, 0.0 Å deep: 289.00", "O bonded to H and Si, 3.3 Å deep: 537.76", "O bonded to 2 Si, 2.7 Å deep: 536.72", "C bonded to 3 H and Si, 0.8 Å deep: 288.84", "C bonded to 3 H and Si, 1.9 Å deep: 288.60"], "structure": {"about": "In Å, with z along the outward normal. The atoms with lines are numbered, and the rest of the species and the slab's nearest atoms follow.", "cell_ang": [[12.857, 0.0, 0.0], [-2.052, 12.692, 0.0], [0.0, 0.0, 23.0]], "atoms": ["F1 0.00 0.00 0.00", "O2 1.40 -0.24 -2.97", "C3 1.00 0.49 -2.09", "O4 0.35 1.62 -2.23", "C5 1.19 0.15 -0.60", "F 1.88 -0.98 -0.46", "F 1.85 1.12 0.04", "H 0.19 1.83 -3.19", "O -0.26 2.38 -4.67", "H 2.71 -0.66 -4.13", "H -0.54 3.30 -4.60", "H -0.79 -2.28 -0.67", "H 0.23 -2.38 -2.10", "H 2.28 3.35 -1.23", "H 3.85 2.67 -0.81", "O 3.49 -0.86 -4.66", "H 0.00 4.32 -1.50", "Si -0.30 1.68 -6.16", "H 4.35 0.37 -1.55", "H -1.60 -0.59 -3.66", "C 3.34 3.57 -1.17", "H -2.40 -0.33 -2.11", "O 0.49 0.29 -6.05", "H 4.43 0.91 -3.23", "H 2.14 -4.03 -1.59", "C -0.62 -2.84 -1.60", "H 4.89 -2.35 -1.66"]}, "run_times": ["the ground state of a slab in VASP, in PBEsol and then r²SCAN and then HSE06, with its answer to a field (168 atoms): 1,696 s on 16 vCPUs (AMD EPYC).", "a core hole of a slab in VASP, in PBEsol and then r²SCAN and then HSE06, 5 runs (168 atoms): 929 to 1,582 s each on 16 vCPUs (AMD EPYC, Intel Xeon)."]}